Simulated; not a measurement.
{"film": "amorphous InGaZnO₄", "atoms_in_a_cell": {"In": 24, "Ga": 24, "Zn": 24, "O": 96}, "method": "Plane-wave PAW calculations in our DFT code, on periodic amorphous cells of about 72 metal atoms, which a learned potential quenched and r²SCAN relaxed. The other methods are single points there, and the nuclei are at rest. DD-PBE0 has 1/ε∞ of exact exchange, and HISS is a double range-separated hybrid. DD-RSH-CAM has Thomas and Fermi's range here, counting the d shells, which isn't fitted to ε(q) as the published method's is. In the gaps that share is 0.276 and that range 1.28 Å⁻¹, while for ε∞ DD-PBE0's share is 1.11 over r²SCAN's ε∞ of the cell. The structures are from the one k-point (¼, ¼, ¼), and the levels and masses from a 2×2×2 mesh that includes Γ. Permittivities are by perturbation theory, with the field on a shifted 2×2×2 mesh. The middle of the smooth cutoff is at 540 eV, or 510 in the hybrids and 570 in TASK, and the ageing's trials were at 330.", "film's_making": "The film is modelled by 8 cubic, periodic and stoichiometric cells of 168 atoms, with no surface and no hydrogen of their own. A learned potential cooled each from a melt, at 10 K/ps from 1,900 to 700 K, at no pressure. r²SCAN relaxed the cells to zero pressure, though a cube keeps a shear stress of about 1 GPa, and aged them: it put a vacancy (neutral, and +2) or a proton at each O, or a hydride beside each metal atom, relaxed, undid that and relaxed again, and kept any form that was over 0.04 eV lower with no O–O or metal–metal bond. A wider search can still find lower ones. A sputtered or ALD film isn't made so, and its structure may differ.", "definitions": "The gap is from the highest filled level to the lowest empty one. The former is a localised tail state, so it isn't a Tauc gap. An edge's zero is the electrostatic potential within 0.5 Å of the O nuclei, less the free atom's, as a mean. It depends on the PAW datasets, so only changes between films in one method mean anything. Those aren't band offsets, since the zero moves with O's neighbours, as a core level does. The mass is the mean of three at the conduction band's minimum, with no carriers. The ions' part is harmonic and at fixed strain, and one soft mode can raise it greatly, so a film's is its cells' median. A metal atom is bonded to each O within 2.65 Å for In, 2.4 for Ga and 2.5 for Zn. The number of atoms that a state is spread over is the inverse of the sum of their shares' squares. Bragg strength is the mean of the three largest |⟨exp(ik·r)⟩|², and crystal-like atoms are counted by Steinhardt's q₆, each for the more ordered of the cations and the anions. A cell that passed 0.35 or 25% was dropped.", "known_errors": "In one cell of InGaZnO₄, Γ alone gave gaps within 0.05 eV (1.1%) of this mesh's in r²SCAN, TASK, HSE06, PBE0, DD-RSH-CAM and G₀W₀, and finer meshes raised r²SCAN's ε∞ by 0.4%. G₀W₀'s gap there, at Γ, was 21% wider from HSE06 than from r²SCAN. Before any ageing, eight cells of InGaZnO₄ that were three times as large had mean gaps at Γ 11 ± 4% narrower in r²SCAN and 7 ± 2% in HSE06 than eight of this size (with standard errors). So the gap isn't converged in size, probably since a larger cell holds a deeper tail state. In r²SCAN those cells were 1.3 ± 0.8% denser, and their mean bonds 0.1 to 0.2% longer. For ten cells drawn at random across the films, r²SCAN in VASP (at 600 eV, with its own PAW datasets) gave gaps at Γ 1.2 to 2.7% narrower than our DFT code's, and pressures of 0.8 to 1.1 GPa, which our DFT code's stiffnesses turn into 0.8 to 1.2% more volume. With harder datasets, at 750 eV and Γ alone, one of them had −0.6 GPa.", "lab_check": "Against measured films, r²SCAN's densities of InGaZnO₄, In₂O₃ and Ga₂O₃ were 2.3% off and the peaks of six bond lengths 0.9% (root mean squares), within our bars of 5 and 2%. Ten measured gaps, of eight compositions from In:Ga:Zn 1:0:1 to Ga₂O₃, were compared with the nearest of ours. On average HSE06's were 21% too narrow, which misses our bar of 15%, r²SCAN's 56%, TASK's 25% and those of G₀W₀ on r²SCAN 6%, while HISS's were 8% too wide, DD-PBE0's 9% and DD-RSH-CAM's 34%. A measured gap is an extrapolated onset, which leaves out the tail states that set these. HSE06's changes with composition were off by 18% of the measured changes (0.14 eV), within our bar of 50%. With no bar set, for InGaZnO₄ and Ga₂O₃ the root of DD-PBE0's ε∞ was 3 to 5% under the refractive index at 620 to 980 nm, and that ε∞ with the ions' part was 1 and 10% over the static permittivity. The masses and edges weren't checked.", "cell": 1, "structure_in_r²SCAN": {"cube's_side_Å": 12.9342, "positions_Å": ["In 9.654 10.912 4.375", "In 12.650 6.518 7.013", "In 7.736 8.736 0.258", "In 9.530 8.698 10.107", "In 11.291 4.213 4.315", "In 1.521 12.695 11.717", "In 0.339 9.228 4.308", "In 10.204 11.830 0.307", "In 9.388 1.338 2.697", "In 1.487 3.437 6.915", "In 1.912 4.175 3.626", "In 7.115 2.020 6.088", "In 2.820 9.200 10.991", "In 7.935 11.749 11.082", "In 2.506 7.623 2.013", "In 10.217 4.085 0.623", "In 10.788 0.639 6.169", "In 6.158 9.367 9.121", "In 4.646 9.813 1.759", "In 10.647 7.489 4.845", "In 4.155 0.905 6.256", "In 11.631 11.607 9.574", "In 5.252 5.926 2.967", "In 6.953 6.007 8.416", "Ga 12.319 1.601 9.277", "Ga 4.828 3.060 8.479", "Ga 3.724 12.431 3.365", "Ga 4.609 4.481 5.958", "Ga 11.136 9.954 7.023", "Ga 4.827 6.848 12.702", "Ga 3.321 9.626 5.094", "Ga 8.844 6.304 2.174", "Ga 1.263 9.383 7.751", "Ga 0.979 1.067 4.541", "Ga 0.784 3.148 12.465", "Ga 12.524 9.847 12.220", "Ga 9.599 3.503 6.844", "Ga 1.577 10.968 1.566", "Ga 4.797 11.253 11.567", "Ga 1.727 6.048 12.414", "Ga 5.286 7.572 6.154", "Ga 10.764 8.891 1.861", "Ga 10.780 6.897 12.203", "Ga 6.229 10.807 5.789", "Ga 6.903 12.920 3.789", "Ga 3.737 11.052 7.973", "Ga 10.059 3.996 10.053", "Ga 3.161 2.400 11.116", "Zn 5.877 4.125 11.342", "Zn 8.501 1.903 12.065", "Zn 7.889 5.552 4.885", "Zn 8.693 11.282 7.912", "Zn 0.382 4.453 9.808", "Zn 7.981 6.040 11.739", "Zn 4.929 2.438 3.338", "Zn 2.207 0.994 8.739", "Zn 9.694 6.529 7.650", "Zn 2.364 6.741 5.065", "Zn 2.187 1.311 1.632", "Zn 12.466 6.317 2.057", "Zn 7.107 3.627 1.116", "Zn 7.404 8.608 3.541", "Zn 3.847 3.760 0.895", "Zn 0.138 7.549 10.116", "Zn 5.461 1.184 12.343", "Zn 6.107 0.097 9.038", "Zn 1.019 11.906 6.625", "Zn 7.083 11.434 1.276", "Zn 11.972 12.259 2.913", "Zn 12.162 1.939 1.645", "Zn 7.948 8.529 6.389", "Zn 9.169 1.211 9.033", "O 11.107 10.828 11.480", "O 5.433 5.932 5.163", "O 4.440 10.555 6.333", "O 9.708 4.641 8.319", "O 6.482 7.391 12.287", "O 10.995 0.362 1.486", "O 0.760 9.179 10.995", "O 11.050 5.643 5.944", "O 4.193 10.669 3.685", "O 7.482 11.243 4.444", "O 5.348 11.260 0.413", "O 0.468 0.983 2.804", "O 11.002 0.483 8.511", "O 7.046 5.178 10.288", "O 7.263 10.134 7.275", "O 4.516 3.262 10.230", "O 4.607 7.513 1.587", "O 3.087 5.915 3.234", "O 2.765 12.544 7.453", "O 1.114 1.382 0.040", "O 7.975 6.612 6.511", "O 11.013 2.801 5.877", "O 7.768 9.858 10.309", "O 5.960 12.695 11.145", "O 10.755 3.008 2.712", "O 1.659 10.102 6.022", "O 10.871 6.072 0.969", "O 2.762 12.384 1.805", "O 7.806 1.547 4.190", "O 6.213 8.837 5.160", "O 9.267 0.156 11.836", "O 5.953 12.851 5.757", "O 0.531 7.314 5.316", "O 2.295 8.686 3.758", "O 4.893 5.030 12.796", "O 1.496 3.114 10.754", "O 8.968 1.689 7.133", "O 12.072 3.252 0.228", "O 7.231 6.565 3.239", "O 5.862 1.632 7.915", "O 0.966 6.935 0.917", "O 10.004 5.076 11.547", "O 0.071 0.102 10.235", "O 3.147 7.241 11.956", "O 0.669 1.833 8.010", "O 6.699 9.537 1.990", "O 8.054 3.928 5.912", "O 2.683 9.551 1.090", "O 5.083 2.764 5.319", "O 11.762 3.216 9.914", "O 8.016 12.592 9.124", "O 2.989 0.718 10.413", "O 5.646 3.948 2.360", "O 0.036 4.958 3.307", "O 0.550 5.909 11.050", "O 5.229 11.334 8.941", "O 8.395 10.704 12.913", "O 3.535 7.970 5.968", "O 10.449 10.657 2.255", "O 8.237 5.240 0.801", "O 2.970 11.215 11.608", "O 5.386 4.597 7.652", "O 2.786 4.780 5.715", "O 2.682 9.819 8.823", "O 7.920 12.796 2.178", "O 5.662 7.658 7.984", "O 3.076 2.807 2.555", "O 2.008 4.379 0.247", "O 8.463 7.441 8.898", "O 9.061 8.120 1.871", "O 11.497 9.834 5.176", "O 0.433 10.887 2.997", "O 8.954 2.575 10.308", "O 8.821 2.546 0.962", "O 6.670 2.638 12.372", "O 0.704 7.787 8.309", "O 5.223 0.524 3.095", "O 12.832 0.109 5.665", "O 2.766 0.389 4.705", "O 11.814 7.976 3.100", "O 1.015 2.832 4.996", "O 12.760 10.681 7.874", "O 10.243 10.223 8.766", "O 9.992 11.504 6.489", "O 9.008 8.840 4.718", "O 3.836 2.040 12.808", "O 10.426 12.908 4.138", "O 11.572 8.599 0.233", "O 0.461 11.285 0.112", "O 3.296 2.436 7.566", "O 0.569 4.907 7.965", "O 9.088 7.694 11.976", "O 9.721 5.767 3.720", "O 10.894 8.027 7.026", "O 11.225 7.542 10.514", "O 4.911 9.484 10.899"], "greatest_shear_stress_from_being_held_cubic_GPa": 1.3}, "network_in_r²SCAN": {"percent_of_atoms_by_their_number_of_bonds": {"In": {"5": 67, "6": 33}, "Ga": {"4": 75, "5": 25}, "Zn": {"3": 4, "4": 71, "5": 25}, "O": {"3": 55, "4": 45}}, "bonds'_quartiles_Å": {"In–O": [2.1, 2.156, 2.221], "Ga–O": [1.838, 1.864, 1.899], "Zn–O": [1.934, 1.971, 2.045]}, "percent_of_linked_polyhedra_that_share": {"a corner": 84, "an edge": 16, "a face": 0}, "radius_of_a_cell's_widest_void_to_the_nuclei_Å": 3.0, "Bragg_strength": 0.12, "percent_of_crystal-like_atoms": 0, "mean_Bader_charges_e": {"In": 1.94, "Ga": 1.93, "Zn": 1.31, "O": -1.3}}, "edge_states_in_HSE06": {"highest_filled": {"atoms_that_it_is_spread_over": 10, "percent_on": {"In": 2, "Ga": 1, "Zn": 15, "O": 82}}, "lowest_empty": {"atoms_that_it_is_spread_over": 149, "percent_on": {"In": 24, "Ga": 12, "Zn": 13, "O": 51}}}, "values": {"gap, in eV": {"r²SCAN": 1.29, "TASK": 2.21, "HSE06": 2.4, "HISS": 3.29, "DD-PBE0": 3.35, "DD-RSH-CAM": 4.14, "G₀W₀ on r²SCAN": 2.89}, "valence edge against a reference at the O atoms, in eV": {"r²SCAN": -10.08, "TASK": -10.54, "HSE06": -10.91, "HISS": -11.9, "DD-PBE0": -11.51, "DD-RSH-CAM": -12.32}, "conduction edge against a reference at the O atoms, in eV": {"r²SCAN": -8.8, "TASK": -8.33, "HSE06": -8.51, "HISS": -8.61, "DD-PBE0": -8.16, "DD-RSH-CAM": -8.19}, "electron's effective mass, in m₀": {"r²SCAN": 0.232, "TASK": 0.29, "HSE06": 0.259}, "optical permittivity ε∞": {"r²SCAN": 4.02, "DD-PBE0": 3.59}, "ions' part of the static permittivity": {"r²SCAN": 8.2}, "density, in g/cm³": {"r²SCAN": 5.78}, "mean In–O bond, in Å": {"r²SCAN": 2.169}, "mean Ga–O bond, in Å": {"r²SCAN": 1.885}, "mean Zn–O bond, in Å": {"r²SCAN": 2.006}, "mean number of bonds of In": {"r²SCAN": 5.33}, "mean number of bonds of Ga": {"r²SCAN": 4.25}, "mean number of bonds of Zn": {"r²SCAN": 4.21}, "mean number of bonds of O": {"r²SCAN": 3.45}}, "ageing_in_r²SCAN": {"trials": 700, "of_which_lowered_the_cell": 4, "lower_forms_taken": 4, "each_cell's_fall_in_energy_eV": [0.53], "like_trials_afterwards_at_random_sites": 24, "falls_of_over_0.04_eV_in_those": []}, "note_on_the_runs": "A run of the ageing, or of its test, holds dozens to hundreds of relaxations, of which only the longest gives the steps and atoms below. A figure in a warning there is one run's.", "run_times": ["anneals by molecular dynamics, and relaxations with a learned potential, and not DFT, 7 runs (168 atoms): 95 to 1,214 s each on one shared H100.", "r²SCAN relaxation of the atoms and the volume, in our DFT code, 2 runs (168 atoms): 10 to 15 s each on one H200.", "r²SCAN relaxations that age the cell, in our DFT code, 2 runs (167 to 169 atoms): 1,118 to 1,215 s each on one H200.", "permittivities by perturbation theory, in r²SCAN and then DD-PBE0, in our DFT code (168 atoms): 176 s on one H200.", "single points in r²SCAN, TASK, HSE06, HISS, DD-PBE0, DD-RSH-CAM, with the search for lower states, in our DFT code (168 atoms): 189 s on one H200.", "G₀W₀ on r²SCAN, in our DFT code (168 atoms): 40 s on one H200.", "effective masses by perturbation theory, in r²SCAN, TASK and HSE06, in our DFT code (168 atoms): 23 s on one H200.", "r²SCAN relaxations that test the cell's ageing, in our DFT code (167 atoms): 94 s on one H200."]}